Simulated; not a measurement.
{"formula": "CaTi(BO3)2", "space_group": "R-3", "property": "elastic stiffness", "method": {"name": "r²SCAN, from the stresses under strains of about 1% with the atoms relaxed, at 0 K", "program": "dft", "known_error": "In our tests of r²SCAN on semiconductors and insulators without moments, the bulk modulus was typically 6% from the measured one (167 crystals), and the shear modulus 4%, mostly too high (57)."}, "notes": ["The constants are the independent ones, in Voigt's notation, with x along a and y in the plane of a and b.", "The first three moduli are a polycrystal's, as Hill's means of Reuss's and Voigt's bounds, and they give the sound speeds and the Debye temperature. The hydrostatic bulk modulus is a single crystal's, in the limit of zero pressure. The minimum conductivity is Cahill's estimate of what vibrations alone would carry in the same solid fully disordered, at high temperature, and isn't the crystal's.", "An elastically stable crystal can still have unstable vibrations.", "The remaining notes are on the crystal's structure and ground state.", "In a wide-gap oxide of Ti, V, Nb, Ta, Mo or W, the gap in r²SCAN is typically 0 to 15% below the measured edge of absorption, by our tests."], "values": {"bulk_modulus_GPa": 132, "shear_modulus_GPa": 65.8, "young_modulus_GPa": 169, "poisson_ratio": 0.29, "elastically_stable": true, "elastic_constants_GPa": {"C11": 306, "C12": 90.0, "C13": 81.1, "C33": 147, "C44": 48.3, "C14": 20.6, "C15": -16.8}, "density_g_per_cm3": 3.27, "hydrostatic_bulk_modulus_GPa": 123, "bulk_modulus_bounds_GPa": [123, 140], "shear_modulus_bounds_GPa": [56.9, 74.7], "universal_anisotropy_index": 1.7, "bulk_over_shear_modulus": 2.0, "young_moduli_along_x_y_z_GPa": [232, 232, 114], "linear_compressibilities_along_x_y_z_per_TPa": [1.46, 1.46, 5.18], "longitudinal_sound_speed_km_per_s": 8.2, "transverse_sound_speed_km_per_s": 4.49, "mean_sound_speed_km_per_s": 5.01, "debye_temperature_K": 682, "minimum_lattice_thermal_conductivity_W_per_m_K": 2.0}, "structure": {"cell": {"a": 4.816, "c": 15.602}, "sites": [["Ca", "3a", 0, 0, 0], ["Ti", "3b", 0, 0, 0.5], ["B", "6c", 0, 0, 0.2385], ["O", "18f", 0.0273, 0.4082, 0.9071]], "relaxed_in": "r²SCAN", "starting_structure": "a calculated one, made by putting other elements into a structure from the Materials Project or the Crystallography Open Database and relaxing it with the learned potential PET-OMat"}, "ground_state": {"method": "r²SCAN", "program": "dft", "energy_above_hull_meV_per_atom": 7, "magnetic_order": "none"}, "run_times": {"this_property": ["r²SCAN relaxation in a fixed cell for the elastic constants, 2 runs (10 atoms, 196 k-points): 14 s (4 steps) and 16 s (5 steps) on 16 vCPUs (AMD EPYC).", "r²SCAN relaxation in a fixed cell for the elastic constants, 3 runs (10 atoms, 196 k-points): from 10 s (1 step) to 25 s (5 steps) on 4 vCPUs, summing to 52 s.", "Together these used 11 vCPU-minutes."]}}